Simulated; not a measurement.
{"step": "Ti(N(CH3)2)2(CH3)Cl* + H* → Ti(N(CH3)2)2Cl* + CH4*", "face": "Al₃Ti(110)", "about": "Part of a network of reactions for the thermal atomic layer deposition of Al3Ti on itself. The slab was cut from the crystal at rev-vdW-DF2's lattice (a = 3.833, c = 8.610 Å), and is 8.1 Å thick, with its lowest 57% of atoms held and Al outermost. In rev-vdW-DF2 it had the lowest surface energy of 23 endings of 9 low-index faces that aren't polar, each in its smallest cell, at chemical potentials midway between those of the film's equilibria with its two neighbouring solids. In rev-vdW-DF2's tests of this slab with Cl, CO and an adatom, a finer k-mesh than the energies' moved an energy of adsorption by up to 0.03 eV (1.9%), a wider cell (where the site was the same) by 0.007 eV (0.5%), and more held layers by 0.07 eV (4.5%), where the percentages are of those energies' mean size.", "method": "Plane-wave PAW DFT in our DFT code. rev-vdW-DF2 made the structures and vibrations, from starts that learned potentials proposed, and r²SCAN+rVV10, optB88-vdW and RPBE are single points on those structures. optB88-vdW is close kin to rev-vdW-DF2, so their agreement shows little, and RPBE has no dispersion, so it binds large fragments too weakly. A star marks what is adsorbed. Each fragment is alone in its cell on a clean face, where a film that grows is crowded and rough. Energies are electronic, with no zero-point energy unless they say so. The slab is Al66Ti18, with its lowest 48 atoms held, in a cell of 1.40 nm² by 27.5 Å, with a dipole correction. Its k-mesh is 2×2 shifted for structures and 3×3 shifted for energies, which are extrapolated from a Gaussian smearing of 0.2 eV. Each energy had a search for lower electronic states. rev-vdW-DF2's also tested for a magnet, and the other methods have spin only where it found one. Wavenumbers are with the slab held still, so by the reduced mass the stretch of a bond to one of its atoms is too low, by up to about half where that atom is much the lighter. Reactants and products are each at their lowest found, and apart, from runs that aren't among those timed here. Atoms count as bonded within 1.22 times the sum of their covalent radii plus 0.1 Å, and hollows of different stacking aren't told apart.", "search": "The learned potential PET-MAD began 18 scans and 40 guesses with the bonds half made, and refined the lowest, which it also tried at 24 other places. Another learned potential climbed from 32 copies of the lowest tops. DFT tried 1 of the lowest paths, and a lower one may exist. Moves between sites and conformers are taken to be faster than the step. One calculator jumped between all these structures, which is the likely cause of any warning on its trajectory's energy.", "known_errors": ["Against 15 barriers of small molecules on Ru, Rh, Ir and NiAl, derived from measurements (three are those of functionals that match molecular beams, one of them RPBE), the mean absolute error was 0.41 eV (46% of the mean size) in rev-vdW-DF2, 0.50 (55%) in r²SCAN+rVV10, 0.35 (39%) in optB88-vdW and 0.16 (18%) in RPBE. On average rev-vdW-DF2 put the 7 from the gas 0.56 eV (77%) too low, the 5 splittings on the surface 0.29 eV (31%) too low and the 3 recombinations 0.28 eV (22%) too high. In rev-vdW-DF2, 29 differences between them of over 0.2 eV (0.87 on average) were 58% off, and 86% had the right sign. So rev-vdW-DF2 missed our pass mark (0.2 eV and 25%, with differences under 50% off and 85% right in sign). RPBE met it. Trends between faces are barely tested. No measured case had a halogen, a precursor or a large ligand, or was on Mo or a silicide.", "In all 26 whole reactions that were checked against tabulated enthalpies (of metal halides, carbonyls and RuO₄), all four methods put the way from the gaseous precursor to the film too far uphill, by a mean 1.6 to 1.9 eV a molecule (47% to 57% of the mean size). Their spread doesn't show this error, and how it's shared among the steps is unknown.", "A random 162 steps were searched again on PET-MAD alone, about three times as hard and from another seed. In rev-vdW-DF2 its top was over 0.1 eV lower (about 14% of a typical barrier) in 24, and that much higher in 11. Only 10 of the lower ones were converged saddles that lead to the products, and those were at most 0.5 eV lower.", "As a test of the program alone, VASP made r²SCAN+rVV10 single points on the same structures for 1099 steps of smaller fragments without spin. Its barriers differed from our DFT code's by a mean 0.004 eV (0.6% of their mean size), and by at most 0.03."], "outcome": "The top is a saddle that was converged on DFT's forces, with a negative curvature along its mode. DFT relaxations from its two sides gave the structures before and after it. Those could stop at 0.05 eV/Å, so either may be a shelf and no true minimum.", "top_above_the_reactants_eV": {"rev-vdW-DF2": 0.77, "r²SCAN+rVV10": 0.8, "optB88-vdW": 0.77, "RPBE": 0.58, "range": "0.22 eV, 30% of their mean size (0.03 eV without RPBE)"}, "reaction_energy_eV": {"rev-vdW-DF2": -0.57, "r²SCAN+rVV10": -0.54, "optB88-vdW": -0.6, "RPBE": -1.21, "range": "0.67 eV, 92% of their mean size (0.06 eV without RPBE)", "signs": "agree"}, "rates": {"about": "By transition-state theory, at kT/h over the highest in free energy of the top and the two sides, with no tunnelling, diffusion or count of equivalent paths. Where two fragments meet, a constant is per site, and is to be multiplied by both coverages. The adsorbate's atoms vibrate harmonically on a rigid slab, with imaginary modes and those under 50 cm⁻¹ raised to that, which understates the entropy of what is loosely bound.", "°C": [200, 300, 400], "forward": {"rev-vdW-DF2_zero_point_change_to_the_top_eV": -0.02, "rev-vdW-DF2_prefactor_over_the_top_at_300_°C_per_s": "2.6e+13", "log10_rate_constant_per_s": {"rev-vdW-DF2": [5.3, 6.8, 7.8], "r²SCAN+rVV10": [5.0, 6.5, 7.6], "optB88-vdW": [5.4, 6.8, 7.9], "RPBE": [7.3, 8.4, 9.2], "range": [2.3, 1.9, 1.6], "range_without_RPBE": [0.4, 0.3, 0.3]}}, "backward": {"rev-vdW-DF2_zero_point_change_to_the_top_eV": -0.06, "rev-vdW-DF2_prefactor_over_the_top_at_300_°C_per_s": "9.0e+08", "log10_rate_constant_per_s": {"rev-vdW-DF2": [-4.5, -2.3, -0.7], "r²SCAN+rVV10": [-4.6, -2.3, -0.7], "optB88-vdW": [-4.8, -2.5, -0.8], "RPBE": [-9.4, -6.3, -4.1], "range": [4.9, 4.0, 3.4], "range_without_RPBE": [0.3, 0.2, 0.1]}}}, "in_rev-vdW-DF2": {"apart": {"Ti(N(CH3)2)2(CH3)Cl*": "Ti to 4 Al and 1 Ti; C to 1 Al; N to 1 Al (×2); Cl to 1 Al", "H*": "H to 2 Al and 1 Ti", "Ti(N(CH3)2)2Cl*": "Ti to 4 Al and 1 Ti; N to 1 Al (×2)", "CH4*": "no bond to the slab"}, "along_the_path": {"before": {"eV_against_the_top_on_the_structures_mesh": -0.5, "parting_Ti1–C2_Å": 2.18, "forming_C2–H25_Å": 2.52, "bonded": "Ti to 4 Al and 1 Ti; N to 1 Al (×2); Cl to 1 Al; H to 1 Al"}, "top": {"eV_against_the_top_on_the_structures_mesh": 0.0, "parting_Ti1–C2_Å": 2.29, "forming_C2–H25_Å": 1.5, "bonded": "Ti to 4 Al and 1 Ti; N to 1 Al (×2); Cl to 1 Al; H to 1 Al"}, "after": {"eV_against_the_top_on_the_structures_mesh": -1.14, "parting_Ti1–C2_Å": 4.39, "forming_C2–H25_Å": 1.1, "bonded": "Ti to 4 Al and 1 Ti; N to 1 Al (×2); Cl to 1 Al"}}, "at_the_top": {"bonds_to_the_slab_Å": {"Ti1–Al(s)": [2.75, 2.89, 2.98, 3.2], "Ti1–Ti(s)": [2.99], "N10–Al(s)": [1.98], "N19–Al(s)": [1.97], "Cl24–Al(s)": [2.43], "H25–Al(s)": [2.02]}, "own_bonds_Å": {"Ti1–C2": 2.29, "Ti1–N10": 2.28, "C6–N10": 1.47, "N10–C11": 1.48, "Ti1–N19": 2.27, "C15–N19": 1.48, "N19–C20": 1.48, "Ti1–Cl24": 2.48, "Ti1–H25": 1.81}, "bader_charge_e": -1.52, "bader_charges_e": {"Ti1": 1.41, "C2": -0.27, "C6": 0.29, "N10": -1.34, "C11": 0.3, "C15": 0.29, "N19": -1.33, "C20": 0.29, "Cl24": -0.77}, "work_function_eV": {"clean": 4.3, "with_it": 3.83}, "d_band_centre_of_the_bonded_atoms_when_clean_eV": 1.23, "largest_move_of_a_slab_atom_Å": 0.19, "wavenumbers_cm-1": "1001i 58 75 81 108 130 143 154 164 172 177 193 206 216 230 246 255 264 280 299 320 324 355 384 405 433 443 493 496 547 754 887 891 957 1007 1015 1063 1067 1085 1086 1119 1123 1168 1193 1197 1378 1380 1390 1405 1409 1412 1422 1423 1435 1437 1441 1443 1456 1463 1584 2797 2870 2875 2881 2884 2922 2924 2931 2933 2992 2993 3023 3030 3043 3089", "structure_Å": "Ti1 0.00 0.00 1.69; C2 -1.13 0.87 3.47; H3 -0.76 1.81 3.89; H4 -0.70 0.03 4.05; H5 -2.22 0.85 3.59; C6 -2.73 -1.43 2.51; H7 -3.43 -2.27 2.34; H8 -3.11 -0.55 1.98; H9 -2.74 -1.23 3.60; N10 -1.37 -1.78 2.06; C11 -0.95 -2.93 2.91; H12 -0.77 -2.61 3.95; H13 -0.03 -3.40 2.53; H14 -1.75 -3.70 2.91; C15 2.75 1.37 2.77; H16 3.41 2.26 2.76; H17 3.27 0.55 2.27; H18 2.58 1.09 3.82; N19 1.47 1.68 2.10; C20 1.02 2.97 2.69; H21 0.95 2.90 3.79; H22 1.75 3.77 2.45; H23 0.04 3.28 2.28; Cl24 1.80 -1.55 2.38; H25 -1.17 1.33 2.05; Ti(s) 0.17 -0.20 -1.30; Al(s) -1.22 -2.25 0.15; Al(s) 1.56 1.89 0.15; Al(s) 1.56 -2.28 0.07; Al(s) -1.22 1.90 0.11"}}, "run_times": ["a search for a fragment's poses with the learned potential PET-MAD (108 atoms): 722 s on 16 vCPUs (AMD EPYC).", "a search for a step's saddles with the learned potential PET-MAD (109 atoms): 2,082 s on 16 vCPUs (Intel Xeon).", "rev-vdW-DF2 search for a saddle and its ends in our DFT code, with the learned potential PET-MAD choosing the steps (109 atoms): 535 s on 16 vCPUs (AMD EPYC).", "rev-vdW-DF2 relaxation of a slab in our DFT code (84 atoms): 22 s on 16 vCPUs (AMD EPYC).", "rev-vdW-DF2 single point on a slab in our DFT code, with a search for lower electronic states, 3 runs (84 to 109 atoms): 15 to 220 s each on 16 vCPUs (AMD EPYC).", "r²SCAN+rVV10 single point on a slab in our DFT code, with a search for lower electronic states, 2 runs (84 to 109 atoms): 85 to 122 s each on 16 vCPUs (AMD EPYC).", "optB88-vdW single point on a slab in our DFT code, with a search for lower electronic states, 2 runs (84 to 109 atoms): 29 to 74 s each on 16 vCPUs (AMD EPYC, Intel Xeon).", "RPBE single point on a slab in our DFT code, with a search for lower electronic states, 2 runs (84 to 109 atoms): 21 to 86 s each on 16 vCPUs (AMD EPYC, Intel Xeon).", "searches for saddles and their ends with a learned potential, and not DFT (109 atoms): 22 s on one shared H100.", "rev-vdW-DF2 force constants of an adsorbate by finite differences in our DFT code, 5 runs (109 atoms): 471 to 1,964 s each on 16 vCPUs (AMD EPYC, Intel Xeon)."]}